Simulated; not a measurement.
{"formula": "KCdAsO4", "space_group": "R-3", "property": "Bader charges", "method": {"name": "r²SCAN, with Bader's analysis of the density", "program": "our DFT code", "known_error": "In our tests on over 100 crystals, our DFT code's and VASP's mean charges of an element differed by 0.01 e in the median, and by about 0.3 e at most, in perchlorates, where our DFT code's match a calculation with all the electrons."}, "notes": ["A Bader charge is not an oxidation state: in a salt it's usually smaller, and in an alloy it also counts how the atoms share the space.", "Our own script averages the atoms' charges, and gives any maximum of the density on a bond between two like atoms of a non-metal or metalloid to those atoms.", "The remaining notes are on the crystal's structure and ground state.", "The gap in r²SCAN is typically 20 to 30% too narrow, by our tests."], "values": {"mean_charges_e": {"K": 0.88, "Cd": 1.38, "As": 2.78, "O": -1.26}, "mean_basin_volumes_Å3": {"K": 20.8, "Cd": 13.8, "As": 8.0, "O": 16.4}}, "structure": {"cell": {"a": 5.332, "c": 29.068}, "sites": [["K", "6c", 0, 0, 0.2118], ["Cd", "6c", 0, 0, 0.3395], ["As", "6c", 0, 0, 0.065], ["O", "6c", 0, 0, 0.1223], ["O", "18f", 0.0201, 0.375, 0.6208]], "relaxed_in": "r²SCAN", "starting_structure": "a calculated one from the Open Quantum Materials Database"}, "ground_state": {"method": "r²SCAN", "program": "our DFT code", "energy_above_hull_meV_per_atom": 0, "magnetic_order": "none"}, "notes_on_the_results": {"notes": ["The basins leave out 9% of the cell, where the density is under 0.001 electrons per bohr³."]}, "run_times": {"this_property": ["Our DFT code, r²SCAN single point with Bader charges (14 atoms, 196 k-points): 36 s on 4 vCPUs (Intel Xeon)."]}}